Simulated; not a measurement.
{"formula": "Pb2GdAl3O8", "space_group": "Pn-3m", "property": "lattice thermal conductivity", "of": {"temperature_K": 300}, "method": {"name": "harmonic phonons by finite displacements in r²SCAN", "program": "Our DFT code for the forces and phonopy 4.13 for the interpolation, with our own scripts for the force constants and sums", "known_error": "In our tests of r²SCAN, 11 of 136 crystals with a measured structure had an imaginary mode, and in 7 crystals whose lowest mode was at 20i to 73i cm⁻¹, VASP's lay within 9 cm⁻¹ of it."}, "notes": ["The vibrations are calculated without spin–orbit coupling, which can shift them with such heavy atoms.", "The remaining notes are on the crystal's structure and ground state.", "The gap in r²SCAN is typically 20 to 30% too narrow, by our tests.", "With spin–orbit coupling a gap in r²SCAN is usually too narrow, so it needn't be nearer the real one than the gap without.", "r²SCAN can choose the wrong magnetic order, or give one to a crystal that really has none."], "caution": "Some of these results are doubtful; see the notes after them.", "values": {"conductivity_W_per_m_K": null}, "structure": {"origin_choice": 2, "cell": {"a": 9.484}, "sites": [["Pb", "8e", 0.3836, 0.3836, 0.3836], ["Gd", "4b", 0, 0, 0], ["Al", "12f", 0.5, 0.25, 0.75], ["O", "8e", 0.1393, 0.1393, 0.1393], ["O", "24k", 0.0923, 0.0923, 0.7641]], "relaxed_in": "r²SCAN", "starting_structure": "a measured one from the Crystallography Open Database"}, "ground_state": {"method": "r²SCAN", "program": "our DFT code", "energy_above_hull_meV_per_atom": 22, "magnetic_order": "ferromagnetic", "kind_of_order_is_decided_in_this_method": false}, "notes_on_the_results": {"notes": ["No conductivity was calculated, since the Boltzmann equation needs every phonon to be real.", "There are imaginary modes at 1 of the 4 wavevectors that were calculated. The lowest calculated mode is 37i cm⁻¹ at R. It has 81% of its kinetic energy on O and 16% on Al. O moves furthest. So the crystal would distort at 0 K, unless zero-point motion prevents it. Heat can make such a structure stable, which harmonic phonons can't show.", "The remaining notes are on the crystal's structure and ground state.", "The magnetic order is undecided, since the lowest states are too close to rank with confidence.", "The ground state's band edges weren't searched for again with spin–orbit coupling, so its gap with that may be too wide."]}, "run_times": {"this_property": ["Our DFT code, r²SCAN single point, 44 runs (spin-polarised): from 23 s (56 atoms, 16 k-points) to 2.4 min (112 atoms, 8 k-points) on 16 vCPUs (AMD EPYC), summing to 60 min.", "Our DFT code, PBEsol single point, 2 runs (56 atoms, spin-polarised): 11 s (3×3×3 k-mesh) and 19 s (54 k-points) on 16 vCPUs (AMD EPYC).", "Our DFT code, PBEsol relaxation (56 atoms, 3×3×3 k-mesh, spin-polarised, 6 steps): 18 s on 16 vCPUs (AMD EPYC).", "Our DFT code, PBEsol single point with band energies, 2 runs (56 atoms, 54 k-points, spin-polarised): 19 s (bands at 4 k-points) and 34 s (bands at 16 k-points) on 16 vCPUs (AMD EPYC).", "Our DFT code, PBEsol DFPT permittivity and Born charges with their ground state (56 atoms, 3×3×3 k-mesh, further k-points of its own for the field's response, spin-polarised): 91 s on 16 vCPUs (AMD EPYC).", "phonopy, phonon spectrum and thermal properties from given force constants (56 atoms): 7 s on 4 vCPUs (AMD EPYC).", "phonopy, phonon density of states from given force constants (56 atoms): 3 s on 4 vCPUs (AMD EPYC).", "Together these used 17 vCPU-hours."]}}